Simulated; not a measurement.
{"formula": "AgAlSeS", "space_group": "Cc", "property": "surface energy and band edges", "of": {"face": "(1 1 0)", "terminations": ["Ag, with Se at 0.66 Å beneath it as cut", "Se, with Al at 0.52 Å beneath it as cut"]}, "method": {"name": "r²SCAN on a slab, with HSE06 for the band edges that are marked so", "program": "dft", "known_error": "In our tests on ten faces, ionisation energies were on average 0.4 eV off in HSE06 and 0.8 in r²SCAN, and up to 1.1 and 1.7 too low (MgO), and seven faces' affinities 0.3 and 0.4 eV off on average, and up to 0.9 and 1.2; the surface energy is untested."}, "notes": ["The cut breaks 5.7 Ag–Se (2.67 to 2.69 Å), 2.8 Ag–S (2.55 Å) and 2.8 Al–Se (2.39 Å) bonds per nm², for the two new faces together.", "The slab's two sides differ, so its energy and stress are their means, and any pair of numbers is in the order of the terminations.", "The slab is bare and stoichiometric. A learned potential (PET-OMat) chose its cut and starting positions, from which r²SCAN relaxed it, with its middle held. A reconstruction may have been missed.", "The remaining notes are on the crystal's structure and ground state.", "r²SCAN puts Cu's and Ag's filled d levels too high, so such a compound's gap is typically 0.6 to 1.1 eV too narrow, and can close."], "caution": "Some of these results are doubtful; see the notes after them.", "values": {"mean_surface_energy_J_per_m2": 0.44, "ionisation_energy_eV": [5.94, 6.2], "electron_affinity_eV": [3.82, 4.08], "ionisation_energy_hse06_eV": [6.35, 6.63], "electron_affinity_hse06_eV": [3.67, 3.94], "mean_tensile_surface_stress_averaged_over_directions_N_per_m": 0.1, "outer_atoms_move_out_from_slab_middle_A": [{"Ag": -0.94}, {"Se": -0.02}]}, "structure": {"cell": {"a": 8.291, "b": 8.303, "c": 6.677, "beta": 127.36}, "sites": [["Ag", "4a", 0, 0.1414, 0], ["Al", "4a", 0.016, 0.3799, 0.5011], ["Se", "4a", 0.1545, 0.1399, 0.747], ["S", "4a", 0.1173, 0.4013, 0.2543]], "relaxed_in": "r²SCAN", "starting_structure": "a calculated one, made by putting other elements into a structure from the Materials Project or the Crystallography Open Database and relaxing it with the learned potential PET-OMat", "slab": {"atoms": 32, "thickness_A": 20.6, "surface_cell": {"a": 5.87, "b": 6.68, "gamma": 115.4}}}, "ground_state": {"method": "r²SCAN", "program": "dft", "energy_above_hull_meV_per_atom": 4, "magnetic_order": "none"}, "notes_on_the_results": {"notes": ["Relaxing moves Ag atoms by up to 1.2 Å, so the values are of a face that has rearranged, and may no longer end as it was cut.", "Another cut of this face gives 0.47 J/m², as the mean of its two sides."]}, "run_times": {"this_property": ["The learned potential PET-OMat, first guess at the structure, which DFT may not use (8 atoms): 9 s on 4 vCPUs (Intel Xeon).", "The learned potential PET-OMat, screening and relaxations of candidate slabs, 3 runs (at most 128 atoms): from 69 s (1 face) to 5.1 min (13 faces) on 16 vCPUs (AMD EPYC), summing to 7.5 min.", "r²SCAN single point, 14 runs (cell with vacuum): from 15 s (24 atoms, 12 k-points) to 31 s (32 atoms, 12 k-points) on 16 vCPUs (AMD EPYC), summing to 5.0 min.", "r²SCAN single point, 11 runs: from 11 s (8 atoms, 54 k-points) to 49 s (24 atoms, 9 k-points, cell with vacuum) on 4 vCPUs (AMD EPYC), summing to 4.7 min.", "r²SCAN relaxation in a fixed cell, 12 runs (9 k-points, cell with vacuum): from 18 s (24 atoms, 5 steps) to 43 s (32 atoms, 6 steps) on 16 vCPUs (AMD EPYC), summing to 5.7 min.", "r²SCAN single point with band energies, 6 runs (cell with vacuum): from 60 s (40 atoms, 9 k-points, bands at 20 k-points) to 69 s (32 atoms, 12 k-points, bands at 29 k-points) on 16 vCPUs (AMD EPYC), summing to 6.4 min.", "r²SCAN single point with band energies, 2 runs (8 atoms, bands at 1 k-point): 7 s (45 k-points) and 10 s (60 k-points) on 4 vCPUs (AMD EPYC).", "HSE06 single point with band energies (8 atoms, 60 k-points, bands at 3 k-points): 26 s on 16 vCPUs (AMD EPYC).", "HSE06 single point, 6 runs (24 atoms, cell with vacuum): from 2.8 min (4 k-points) to 4.9 min (6 k-points) on 16 vCPUs (AMD EPYC), summing to 25 min.", "Together these used 14 vCPU-hours.", "These runs were for 6 cuts of its faces together."]}}